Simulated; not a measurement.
{"formula": "Li2PuO4", "space_group": "Pnma", "property": "effective masses", "method": {"name": "r²SCAN without spin–orbit coupling or phonons, as the bare bands' conductivity masses, averaged over each edge's carriers at 300 K", "program": "The DFT code and BoltzTraP2 26.3.1"}, "notes": ["A carrier's mass is the harmonic mean over directions.", "The distance to the next band is the least at one k-point, among the states within 0.1 eV of the edge.", "A density-of-states mass is that of one band with both spins which would hold as many carriers.", "The moments are held in their order, which a real crystal may have lost at 300 K. Another order, even of nearly the same energy, can halve or double a heavy mass.", "Values are capped at 50 mₑ. A heavier mass is only rough, and the interpolation's noise can make it far too light.", "In reality an actinide's 5f bands are much changed by spin–orbit coupling and by correlation, which are left out, so the figures for any edge that is made of them are only a rough guide.", "Coordinates of k are in the reciprocal axes of the conventional cell.", "The remaining notes are on the crystal's structure and ground state.", "A partly filled 5f shell has several states in r²SCAN, and a calculation can end in one that is up to 0.1 eV per atom above the lowest, with another gap and another ranking of the magnetic orders.", "r²SCAN puts the filled 5f levels of plutonium too high and the empty ones too low, so the real gap may be much wider than r²SCAN's, as it was by 1.5 to 2 eV in our tests of three dioxides.", "The ground state's two gaps alone don't show whether spin–orbit coupling has inverted the bands.", "r²SCAN can choose the wrong magnetic order, or give one to a crystal that really has none."], "caution": "Some of these results are doubtful; see the notes after them.", "structure": {"cell": {"a": 10.313, "b": 6.011, "c": 5.126}, "sites": [["Li", "4a", 0, 0, 0], ["Li", "4c", 0.0777, 0.25, 0.4546], ["Pu", "4c", 0.2605, 0.25, 0.0083], ["O", "4c", 0.1037, 0.25, 0.8194], ["O", "4c", 0.4094, 0.25, 0.2147], ["O", "8d", 0.1624, 0.0121, 0.2593]], "relaxed_in": "r²SCAN", "starting_structure": "a guess, made by putting other elements into another crystal's structure, and relaxing or resizing it with learned potentials"}, "values": {"electron_mass_mₑ": 5.0, "electron_masses_by_direction_mₑ": {"along c": 3.0, "along b": 5.5, "along a": 12}, "electron_density_of_states_mass_mₑ": 4.9, "effective_density_of_conduction_states_at_300_K_per_cm3": 2.7e+20, "conduction_bottom_at": "Γ", "distance_to_the_next_conduction_band_of_its_spin_eV": 0.0, "distance_to_the_conduction_bottom_of_the_other_spin_eV": 0.96, "hole_mass_mₑ": 3.8, "hole_masses_by_direction_mₑ": {"along b": 2.5, "along c": 2.7, "along a": "over 50"}, "hole_density_of_states_mass_mₑ": 4.2, "effective_density_of_valence_states_at_300_K_per_cm3": 2.2e+20, "valence_top_at": "Γ", "distance_to_the_next_valence_band_of_its_spin_eV": 0.0, "distance_to_the_valence_top_of_the_other_spin_eV": 1.1}, "ground_state": {"method": "r²SCAN", "program": "dft", "energy_above_hull_meV_per_atom": 0, "magnetic_order": "ferromagnetic", "kind_of_order_is_decided_in_this_method": false}, "notes_on_the_results": {"notes": ["Holes, whose edge lies at Γ: 2.45 mₑ along b, 2.70 along c and 780 along a, with a harmonic mean of 3.85. Their density-of-states mass, that of one band with both spins which would hold as many carriers as all their valleys do, is 4.24 mₑ. At the edge's own wavevector, the next band of its spin lies 0.01 eV lower. Among the states within 0.1 eV of the edge, that vertical distance falls to zero. The other spin's edge lies about 1.10 eV lower.", "HSE06 puts the conduction bottom near k = (0.21, 0, 0), so the electrons' masses may differ from these.", "HSE06 puts the valence top near k = (0.21, 0, 0), so the holes' masses may differ from these.", "The gap of these bands, 0.53 eV, is well under HSE06's, 2.20, so their edges may be other states than the real ones, or have other shapes.", "The remaining notes are on the crystal's structure and ground state.", "The ground state's moments on plutonium are the spins alone, without the orbital moments that spin–orbit coupling brings. The real moments on plutonium, and their order, may be quite different, or they may vanish.", "The magnetic order is undecided, since the lowest states are too close to rank with confidence."], "on_the_method": {"known_error": "We have no test on magnets or on bands as narrow as its electrons' and holes', whose masses depend strongly on the functional, and whose real carriers often hop as small polarons."}}, "run_times": {"this_property": ["r²SCAN single point with band energies, 7 runs (28 atoms, 120 k-points, spin-polarised): from 50 s (bands at 50 k-points) to 2.5 min (bands at 320 k-points) on 16 vCPUs (Intel Xeon), summing to 11 min.", "BoltzTraP2, band interpolation and Boltzmann transport (28 atoms, 12 bands, 350 irreducible k-points): 20 s on 4 vCPUs (Intel Xeon).", "Together these used 3.0 vCPU-hours."]}}